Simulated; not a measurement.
{"formula": "Nb3Cl7", "space_group": "Cmce", "property": "orbital make-up of the electronic states", "method": {"name": "r²SCAN, with Löwdin's projections of the states", "program": "our DFT code", "known_error": "In our tests on 61 crystals, our DFT code and VASP agreed within 0.05 eV on a centre and 1 point on a share nine times in ten, but another choice of orbitals often changes a share by 10 to 60% of itself, and typically moves a centre by 0.1 eV, or by 0.3 for an early metal's d and 0.7 for a metal's p."}, "notes": ["Our DFT code projects the states on free atoms' orbitals, made orthogonal by Löwdin's method, and our own script averages over energy, so counts and shares are approximate.", "A shell's centre is the mean energy of the middle 80% of its filled states, over all its element's atoms, and its marks are the means around their 10% and 90% points. Its count includes its share of the bonds, so a formally empty shell has one too.", "Energies are from the valence-band top, and states are counted down to −17 eV. A shell may have gaps between its marks, so its centre is a mean and needn't be a level. Weight in a distant band can pull a mark far out, and the centre too.", "The shares of the highest filled and the lowest empty state are means over any states that are degenerate with them. Those within 0.3 eV can differ, since a flatter band nearby can outweigh that state.", "The rest of the states lies in shells that aren't named, such as most elements' outer s, or in no orbital, as between the atoms. Most metals' empty p shells aren't projected on, so their neighbours' counts and shares take in part of that weight."], "structure": {"cell": {"a": 13.593, "b": 12.581, "c": 11.112}, "sites": [["Nb", "8f", 0, 0.1346, 0.0962], ["Nb", "16g", 0.1087, 0.0619, 0.8881], ["Cl", "8d", 0.2519, 0, 0], ["Cl", "8e", 0.25, 0.3578, 0.25], ["Cl", "8f", 0, 0.1479, 0.7338], ["Cl", "16g", 0.1239, 0.0919, 0.2469], ["Cl", "16g", 0.1246, 0.2362, 0.9877]], "relaxed_in": "r²SCAN", "starting_structure": "a measured one from the Crystallography Open Database"}, "values": {"filled_shells": {"Nb 4d": {"electrons_per_atom": 3.8, "centre_eV": -3.21, "lower_mark_eV": null, "upper_mark_eV": -0.9}, "Cl 3p": {"electrons_per_atom": 5.3, "centre_eV": -4.56, "lower_mark_eV": -6.1, "upper_mark_eV": -2.8}}, "shares_within_0.3_eV_of_the_valence_band_top_percent": {"Nb 4d": 61, "Cl 3p": 34, "the rest": 5}, "shares_within_0.3_eV_of_the_conduction_band_bottom_percent": {"Nb 4d": 80, "Cl 3p": 16, "the rest": 4}, "shares_of_the_highest_filled_state_percent": {"Nb 4d": 61, "Cl 3p": 34, "the rest": 5}, "shares_of_the_lowest_empty_state_percent": {"Nb 4d": 80, "Cl 3p": 13, "the rest": 6}}, "ground_state": {"method": "r²SCAN", "program": "our DFT code", "energy_above_hull_meV_per_atom": 0, "magnetic_order": "none"}, "notes_on_the_results": {"notes": ["Part of Nb 4d lies far down, among the s bands, which pull its lower mark down to −7.8 eV, so that isn't given as a value.", "The remaining notes are on the crystal's structure and ground state.", "At its size, the gap in r²SCAN is typically 20 to 40% too narrow, by our tests, and can be under half the real one."]}, "run_times": {"this_property": ["Our DFT code, r²SCAN single point with density of states (40 atoms, 3×3×3 k-mesh, 180-point k-mesh for the density of states): 2.1 min on 16 vCPUs (AMD EPYC)."]}}